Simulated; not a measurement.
{"formula": "KCoO2", "space_group": "I-42d", "property": "relaxed structure and formation energy", "method": {"name": "r²SCAN+U (U = 2.3 eV on Co)", "program": "dft", "known_error": "On oxides and halides with a U in our tests, it missed measured formation enthalpies by 0.03 eV per atom and volumes by 1% on average. Its competing phases and elements may have used one too. Put on one zero, their energies agreed within 0.13 meV per atom in nine of ten, but about one magnetic run in fifty ended in another state."}, "notes": ["A learned potential took the relaxation's first steps, and DFT finished it. No distortion of lower symmetry was looked for, except any that an order of spins or orbitals brings, so the crystal may be unstable against one.", "The hull is built from a list of measured and predicted phases of these elements, in the same method. Most of those were relaxed by a learned potential and then loosely by DFT, which in a few left the potential's cell as it was.", "The energies of the metals with a U, and of O₂, F₂ and Cl₂, each have a shift that is fitted to measured formation enthalpies.", "The formation energy is relative to bcc K, Co's fitted energy and O₂'s fitted energy.", "In our tests on oxides, the gap in r²SCAN with a U missed measured ones by 0.5 eV on average, and was about as often too wide as too narrow.", "r²SCAN+U can choose the wrong magnetic order, or give one to a crystal that really has none."], "caution": "Some of these results are doubtful; see the notes after them.", "structure": {"cell": {"a": 5.784, "c": 7.062}, "sites": [["K", "4a", 0, 0, 0], ["Co", "4b", 0, 0, 0.5], ["O", "8d", 0.3716, 0.25, 0.125]], "relaxed_in": "r²SCAN+U (U = 2.3 eV on Co)", "before_relaxation": {"source": "a calculated one from the Open Quantum Materials Database", "space_group": "I-42d", "cell": {"a": 5.757, "c": 7.115}, "sites": [["K", "4a", 0, 0, 0], ["Co", "4b", 0, 0, 0.5], ["O", "8d", 0.3614, 0.25, 0.125]]}}, "values": {"formation_energy_eV_per_atom": -1.417, "energy_above_hull_meV_per_atom": 18, "band_gap_eV": 1.3, "gap_is_direct": true, "least_direct_gap_eV": 1.3, "density_g_per_cm3": 3.66, "volume_Å3_per_atom": 14.76, "magnetic_order": "antiferromagnetic", "kind_of_order_is_decided_in_this_method": true, "net_moment_μB_per_formula_unit": 0.0, "dimensions_of_bonding": 3, "is_polar": false, "nearest_neighbours_Å": {"Co–O": 1.85, "K–O": 2.74}, "neighbours": {"K": "8 O (4 at 2.74 and 4 at 3.11 Å)", "Co": "4 O at 1.85 Å [CoO₄ tetrahedron, angles 103 to 123°]", "O": "2 Co at 1.85 Å (133° apart) and 4 K (2 at 2.74 and 2 at 3.11 Å)"}, "shortest_distances_of_other_pairs_Å": {"K–K": 3.39, "K–Co": 3.39, "Co–Co": 3.39}, "lowest_mixture_of_other_formulas": [{"formula": "K4Co2O5", "space_group": "P2_1/c", "share_of_atoms": 0.579, "formation_energy_eV_per_atom": -1.448, "structure_is_by_analogy": true}, {"formula": "K3Co5O10", "space_group": "P1", "share_of_atoms": 0.237, "formation_energy_eV_per_atom": -1.373, "structure_is_from": "our own calculations"}, {"formula": "Co3O4", "space_group": "Fd-3m", "share_of_atoms": 0.184, "formation_energy_eV_per_atom": -1.309, "structure_is_from": "the Materials Project"}], "energy_above_that_mixture_meV_per_atom": -13}, "measured": ["Measured on KCoO2 (tetragonal, P4/nmm): density 3.65 g/cm³ (powder, directly measured, not X-ray density).", "Measured on KCoO2 (P4/nmm): volume 14.36 Å³/atom (diffraction)."], "notes_on_the_results": {"notes": ["Through its 4 O, Co shares corners with 4 Co (Co–O–Co 133°). That count leaves out K.", "The crystal lies 18 meV per atom above another structure of this formula, a measured one (COD 1527585) in space group P4/nmm. That structure has a formation energy of −1.435 eV per atom and 14.2 Å³ per atom, and is listed with 8 atoms in its primitive cell. On its own mesh of k-points, that structure's gap is 1.9 eV in r²SCAN+U (a full calculation may find another magnetic order, and a gap that differs by about 1 eV).", "Occupations of the d shells' natural orbitals, out of 1 for each spin, with U = 2.3 eV on Co: Co, majority 0.99 × 4, 0.98 and minority 0.99, 0.39, 0.23, 0.22 × 2.", "The electrons with a U may settle in several states, and this is the lowest that a search found in this cell.", "The band gap is direct, at the zone-boundary point k = (0, 0, 1). Here k is in the reciprocal axes of the conventional cell."]}, "run_times": {"relaxation_and_ground_state": ["r²SCAN+U single point, 12 runs: from 8 s (8 atoms, 75 k-points, spin-polarised) to 42 s (16 atoms, 108 k-points, spin-polarised, light settings) on 4 vCPUs (AMD EPYC), summing to 3.7 min.", "r²SCAN+U single point, 4 runs (spin-polarised, light settings): from 15 s (16 atoms, 108 k-points) to 30 s (32 atoms, 64 k-points) on 16 vCPUs (AMD EPYC), summing to 78 s.", "r²SCAN+U search for the lowest filling of the orbitals, 2 runs (8 atoms, 3×3×3 k-mesh, spin-polarised, light settings): 7 to 68 s each on 4 vCPUs (AMD EPYC).", "r²SCAN+U relaxation, 2 runs (8 atoms, spin-polarised): 19 s (72 k-points, 5 steps) and 24 s (144 k-points, 6 steps) on 4 vCPUs (AMD EPYC).", "r²SCAN+U relaxation (8 atoms, 7×7×7 k-mesh, spin-polarised, 2 steps): 14 s on 16 vCPUs (AMD EPYC).", "r²SCAN+U single point with band energies (8 atoms, 7×7×7 k-mesh, bands at 83 k-points, spin-polarised): 12 s on 16 vCPUs (AMD EPYC).", "r²SCAN+U single point with band energies (8 atoms, 7×7×7 k-mesh, bands at 3 k-points, spin-polarised): 23 s on 4 vCPUs (AMD EPYC).", "Together these used 52 vCPU-minutes."]}}